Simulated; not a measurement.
{"formula": "Sr2RhAu3Ge4", "space_group": "P-4m2", "property": "plasma frequency and Fermi velocity", "method": {"name": "r²SCAN", "program": "The DFT code and BoltzTraP2 26.3.1", "known_error": "In our tests on 28 metals, its plasma frequencies missed the measured ones by 13% in the median and were mostly too high, most of all in the magnets Fe and FeSn, at 1.7 and 2.6 times the measured."}, "notes": ["BoltzTraP2 interpolated the bands from 1560 irreducible k-points. The sums over the Fermi surface are at 300 K, without spin–orbit coupling. The plasma frequency is Drude's, unscreened. All electrons are taken to have one mean free path λ, which isn't calculated. Correlations that make electrons heavier are left out."], "structure": {"cell": {"a": 4.443, "c": 10.557}, "sites": [["Sr", "2g", 0, 0.5, 0.2482], ["Rh", "1a", 0, 0, 0], ["Au", "1b", 0.5, 0.5, 0], ["Au", "2g", 0, 0.5, 0.6371], ["Ge", "1c", 0.5, 0.5, 0.5], ["Ge", "1d", 0, 0, 0.5], ["Ge", "2g", 0, 0.5, 0.8815]], "relaxed_in": "r²SCAN", "starting_structure": "a calculated one from the Alexandria database"}, "values": {"plasma_frequency_eV": 4.77, "rms_fermi_velocity_1e5_m_per_s": 6.22, "resistivity_times_mean_free_path_1e-16_ohm_m2": 14.3, "lowest_plasma_frequency_eV": 2.9, "highest_plasma_frequency_eV": 5.47, "resistivity_times_mean_free_path_along_best_axis_1e-16_ohm_m2": 10.6, "resistivity_times_mean_free_path_along_worst_axis_1e-16_ohm_m2": 48.4}, "ground_state": {"method": "r²SCAN", "program": "dft", "energy_above_hull_meV_per_atom": 57, "magnetic_order": "none"}, "notes_on_the_results": {"notes": ["The plasma frequency is 5.47 eV in the ab plane and 2.90 along c, with a root mean square of 4.77. On their own k-mesh, these sums have 0.47 states per eV and atom at the Fermi level.", "The resistivity times λ is 10.6 × 10⁻¹⁶ Ω m² in the ab plane and 48.4 along c, with a harmonic mean of 14.3."]}, "run_times": {"this_property": ["r²SCAN single point with band energies (10 atoms, 256 k-points, bands at 50 k-points): 37 s on 4 vCPUs (AMD EPYC).", "r²SCAN single point with band energies, 9 runs (10 atoms, 256 k-points): from 15 s (bands at 105 k-points) to 40 s (bands at 320 k-points) on 16 vCPUs (AMD EPYC), summing to 4.9 min.", "BoltzTraP2, band interpolation and Boltzmann transport, 5 runs (10 atoms, 6 bands): from 7 s (252 irreducible k-points) to 20 s (1,560 irreducible k-points) on 4 vCPUs (AMD EPYC), summing to 53 s.", "Together these used 85 vCPU-minutes."]}}